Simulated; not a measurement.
{"formula": "Ag3TcI2Cl6", "space_group": "C2/m", "property": "plasma frequency and Fermi velocity", "method": {"name": "r²SCAN+rVV10", "program": "The DFT code and BoltzTraP2 26.3.1", "known_error": "In our tests on 28 metals, its plasma frequencies missed the measured ones by 13% in the median and were mostly too high, most of all in the magnets Fe and FeSn, at 1.7 and 2.6 times the measured."}, "notes": ["BoltzTraP2 interpolated the bands from 536 irreducible k-points. The sums over the Fermi surface are at 300 K, without spin–orbit coupling. The plasma frequency is Drude's, unscreened. All electrons are taken to have one mean free path λ, which isn't calculated. Correlations that make electrons heavier are left out.", "These are the figures of the magnetic order that is given, and can change much with that order.", "The remaining notes are on the crystal's structure and ground state.", "Without a U, r²SCAN+rVV10 can turn an insulating oxide or halide with moments into a metal.", "r²SCAN+rVV10 can give a metal moments that are too large, or that the real one lacks, and can choose the wrong order."], "caution": "The crystal's structure or ground state is in some doubt; see the notes after the results.", "structure": {"cell": {"a": 14.141, "b": 7.359, "c": 5.866, "beta": 90.99}, "sites": [["Ag", "2a", 0, 0, 0], ["Ag", "4f", 0.25, 0.25, 0.5], ["Tc", "2d", 0, 0.5, 0.5], ["I", "4i", 0.1852, 0, 0.1849], ["Cl", "4i", 0.3691, 0, 0.7391], ["Cl", "8j", 0.0743, 0.2713, 0.7216]], "relaxed_in": "r²SCAN+rVV10", "starting_structure": "a calculated one from the Alexandria database"}, "values": {"plasma_frequency_eV": 1.28, "rms_fermi_velocity_1e5_m_per_s": 2.12, "resistivity_times_mean_free_path_1e-16_ohm_m2": 66.2, "lowest_plasma_frequency_eV": 0.81, "highest_plasma_frequency_eV": 1.48, "resistivity_times_mean_free_path_along_best_axis_1e-16_ohm_m2": 47.6, "resistivity_times_mean_free_path_along_worst_axis_1e-16_ohm_m2": 143, "spin_polarisation_of_current_percent": 97}, "ground_state": {"method": "r²SCAN+rVV10", "program": "dft", "energy_above_hull_meV_per_atom": 24, "magnetic_order": "ferromagnetic", "kind_of_order_is_decided_in_this_method": false}, "notes_on_the_results": {"notes": ["The plasma frequency is 1.48 eV along b, 1.45 at 8° from the normal to the bc plane and 0.81 at 8° from c, with a root mean square of 1.28.", "The resistivity times λ is 47.6 × 10⁻¹⁶ Ω m² along b, 57.7 at 6° from the normal to the bc plane and 143 at 6° from c, with a harmonic mean of 66.2.", "The mean plasma frequency is 1.27 eV for the majority spin and 0.17 eV for the minority spin, which add in squares. In these sums the two spins have 0.34 and 0.01 states per eV and atom, with root-mean-square velocities of 2.15 and 1.42 × 10⁵ m/s. With one relaxation time, the current's spin polarisation is 97%, in favour of the majority spin.", "The remaining notes are on the crystal's structure and ground state.", "The magnetic order is undecided, since the lowest states are too close to rank with confidence.", "The ground state's Fermi level lies about 0.5 eV below a gap of about 0.4 eV, with 1 hole between them for every 12 atoms."]}, "run_times": {"this_property": ["r²SCAN+rVV10 single point with band energies, 6 runs (12 atoms, 480 k-points, spin-polarised): from 61 s (bands at 201 k-points) to 2.3 min (bands at 268 k-points) on 16 vCPUs (Intel Xeon), summing to 8.7 min.", "BoltzTraP2, band interpolation and Boltzmann transport, 3 runs (12 atoms, 6 bands): from 3 s (78 irreducible k-points) to 3 s (536 irreducible k-points) on 4 vCPUs (AMD EPYC), summing to 9 s.", "Together these used 2.3 vCPU-hours."]}}